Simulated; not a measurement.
{"formula": "Ba5SiSb2", "space_group": "Pnma", "property": "Mössbauer parameters", "of": {"nucleus": "121Sb"}, "method": {"name": "r²SCAN+rVV10", "program": "dft", "known_error": "In our tests its isomer shifts missed 16 measured ones by 0.5 mm/s on average, and its quadrupole couplings missed 83 measured ones of various elements, three of them Sb's, by 10% in the median."}, "notes": ["The parameters are for atoms at rest. Velocities are for the γ ray of 37.13 keV. The coupling is eQVzz, for the ground level's tabulated quadrupole moment Q of −543 mb (Stone, IAEA, INDC(NDS)-0833, 2021).", "The isomer shift is against InSb, from the density at the nucleus by a straight line that is fitted to the measured shifts of 16 sites. In our tests that line put InSb itself at +0.47 mm/s, and not at zero. How well it ranks similar crystals hasn't been tested.", "Spin–orbit coupling is left out, which can move the gradients at and beside Sb. In our tests it moved some heavy elements' by next to nothing, and Bi's in Bi₂Se₃ by over half.", "Where the asymmetry is near 1, the signs and Vzz's axis say little.", "The remaining notes are on the crystal's structure and ground state.", "Without spin–orbit coupling, a narrow gap in r²SCAN+rVV10 of a compound of Sb, Te, Hg or Tl can be too wide as well as too narrow."], "structure": {"cell": {"a": 14.007, "b": 10.414, "c": 8.885}, "sites": [["Ba", "4c", -0.0003, 0.25, 0.0568], ["Ba", "4c", 0.2011, 0.25, 0.6501], ["Ba", "4c", 0.2835, 0.25, 0.1716], ["Ba", "8d", 0.0756, 0.5263, 0.3179], ["Si", "4c", 0.0116, 0.25, 0.4403], ["Sb", "8d", 0.1685, 0.0057, 0.9382]], "relaxed_in": "r²SCAN+rVV10", "starting_structure": "a guess, made by putting other elements into another crystal's structure, and relaxing or resizing it with learned potentials"}, "values": {"sites": {"Sb": {"isomer_shift_mm_per_s": 1.18, "quadrupole_coupling_mm_per_s": -1.94, "Vzz_1e21_V_per_m2": 4.42, "asymmetry": 0.86, "Vzz_axis": "at 87° to its shortest bond (to Ba)"}}}, "ground_state": {"method": "r²SCAN+rVV10", "program": "dft", "energy_above_hull_meV_per_atom": 0, "magnetic_order": "none"}, "notes_on_the_results": {"notes": ["By Löwdin's projections, Sb's valence shell holds 1.54 s and 3.99 p electrons, of which the p orbital along the axis of Vzz holds 1.33 electrons, and the two across it 1.33 each on average. These counts move charge from anions to cations, so they compare only between sites with like neighbours, and to about 0.03 electron. In our tests an imbalance of under 0.2 electron followed the gradient poorly. In a few test crystals an s electron was worth about −19 mm/s of shift, and a p electron +1."]}, "run_times": {"this_property": ["r²SCAN+rVV10 single point with electric field gradients (32 atoms, 36 k-points): 32 s on 16 vCPUs (AMD EPYC).", "r²SCAN+rVV10 single point (32 atoms, 36 k-points): 48 s on 16 vCPUs (AMD EPYC).", "Together these used 21 vCPU-minutes."]}}